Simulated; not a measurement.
{"formula": "Mn2Ga5", "space_group": "P4/mbm", "property": "plasma frequency and Fermi velocity", "method": {"name": "r²SCAN", "program": "The DFT code and BoltzTraP2 26.3.1", "known_error": "In our tests on 28 metals, its plasma frequencies missed the measured ones by 13% in the median and were mostly too high, most of all in the magnets Fe and FeSn, at 1.7 and 2.6 times the measured."}, "notes": ["BoltzTraP2 interpolated the bands from 686 irreducible k-points. The sums over the Fermi surface are at 300 K, without spin–orbit coupling. The plasma frequency is Drude's, unscreened. All electrons are taken to have one mean free path λ, which isn't calculated. Correlations that make electrons heavier are left out.", "These are the figures of the magnetic order that is given, and can change much with that order.", "The remaining notes are on the crystal's structure and ground state.", "r²SCAN can give a metal moments that are too large, or that the real one lacks, and can choose the wrong order."], "caution": "The crystal's structure or ground state is in some doubt; see the notes after the results.", "structure": {"cell": {"a": 8.781, "c": 2.696}, "sites": [["Mn", "4g", 0.1793, 0.6793, 0], ["Ga", "2c", 0, 0.5, 0.5], ["Ga", "8j", 0.0639, 0.2064, 0.5]], "relaxed_in": "r²SCAN", "starting_structure": "a measured one from the Crystallography Open Database"}, "values": {"plasma_frequency_eV": 3.49, "rms_fermi_velocity_1e5_m_per_s": 4.43, "resistivity_times_mean_free_path_1e-16_ohm_m2": 20.5, "lowest_plasma_frequency_eV": 3.25, "highest_plasma_frequency_eV": 3.92, "resistivity_times_mean_free_path_along_best_axis_1e-16_ohm_m2": 15.7, "resistivity_times_mean_free_path_along_worst_axis_1e-16_ohm_m2": 24.2, "spin_polarisation_of_current_percent": 40}, "ground_state": {"method": "r²SCAN", "program": "dft", "energy_above_hull_meV_per_atom": 18, "magnetic_order": "ferromagnetic", "kind_of_order_is_decided_in_this_method": false}, "notes_on_the_results": {"notes": ["The plasma frequency is 3.25 eV in the ab plane and 3.92 along c, with a root mean square of 3.49.", "The resistivity times λ is 24.2 × 10⁻¹⁶ Ω m² in the ab plane and 15.7 along c, with a harmonic mean of 20.5.", "The mean plasma frequency is 2.92 eV for the majority spin and 1.91 eV for the minority spin, which add in squares. In these sums the two spins have 0.23 and 0.13 states per eV and atom, with root-mean-square velocities of 4.61 and 4.07 × 10⁵ m/s. With one relaxation time, the current's spin polarisation is 40%, in favour of the majority spin.", "The remaining notes are on the crystal's structure and ground state.", "The magnetic order is undecided, since the lowest states are too close to rank with confidence."]}, "run_times": {"this_property": ["r²SCAN single point with band energies, 8 runs (14 atoms, 416 k-points, spin-polarised): from 67 s (bands at 120 k-points) to 2.0 min (bands at 343 k-points) on 16 vCPUs, summing to 12 min.", "BoltzTraP2, band interpolation and Boltzmann transport, 4 runs (14 atoms, 15 bands): from 7 s (54 irreducible k-points) to 12 s (686 irreducible k-points) on 4 vCPUs (AMD EPYC), summing to 36 s.", "Together these used 3.3 vCPU-hours."]}}